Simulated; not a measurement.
{"series": "A radical breaks one of a surface atom's bonds (the etchant: F; the surface: Si₀.₅Ge₀.₅(100)-(2×1), with one F on each dimer atom; the site: 3; the atom's end groups at first: F; the atom that the radical attacks: the reacting one; the kind of bond: one to the solid; the earlier steps' gas: F₂)", "what_changes": "the number of earlier steps on that atom, and where an atom has unlike bonds the one that breaks", "about": "These values are gathered from the members' own records, and the series may have further members that aren't given here. A pair of members is compared in the methods that have both. The methods disagree on it if two put it in opposite orders, each by more than any stated margin, and it's otherwise too close to tell if one is within that margin. Signs are counted likewise. A percentage is null where the mean size is within the margin. Agreement between methods doesn't show that they're right.", "quantities": [{"quantity": "the largest rise on the whole way from the reactants to the products, any desorption included, in eV", "methods_and_checks": [{"for": ["0, (*Si)₂(*SiF)GeF, bond to *Si (a back bond)", "0, (*Si)₂(*SiF)GeF, bond to *SiF (a dimer bond)"], "about": "Plane-wave PAW DFT on slabs in the DFT code, with no zero-point terms. A learned potential proposed the structures, r²SCAN+rVV10 converged them, and any other method is a single point on those. For five abstractions of H from silanes and germane by H or Br atoms in the gas, whose measured activation energies are 0.03 to 0.22 eV, r²SCAN+rVV10 and HSE06-D3(BJ) gave no barrier, and CCSD(T) on r²SCAN+rVV10's paths was 67% too low, so all missed our mark. The highest step of one atom's removal didn't predict the measured activation energies of eight whole etches of Si and SiO₂, and missed our mark. Three of those, all by halogens or their atoms, had a stage for which no path to a stable product was found, and the other five were off by 0.8 eV on average (about 80%). RPBE has no dispersion term, so can put a state that dispersion binds, as it does a large adsorbed molecule, far too high. The methods' agreement is therefore also counted without it. A value “on a cluster” is a hybrid's on the slab, corrected to the named method on a cluster that is cut from it, and so isn't independent of that hybrid's."}, {"for": ["1, (*Si)₂GeF₂, bond to *Si (a back bond)", "2, (*Si)GeF₃, bond to *Si (a back bond)"], "about": "Plane-wave PAW DFT on slabs in the DFT code, with no zero-point terms. A learned potential proposed the structures, r²SCAN+rVV10 converged them, and any other method is a single point on those. For five abstractions of H from silanes and germane by H or Br atoms in the gas, whose measured activation energies are 0.03 to 0.22 eV, r²SCAN+rVV10 and HSE06-D3(BJ) gave no barrier, and CCSD(T) on r²SCAN+rVV10's paths was 67% too low, so all missed our mark. The highest step of one atom's removal didn't predict the measured activation energies of eight whole etches of Si and SiO₂, and missed our mark. Three of those, all by halogens or their atoms, had a stage for which no path to a stable product was found, and the other five were off by 0.8 eV on average (about 80%). RPBE has no dispersion term, so can put a state that dispersion binds, as it does a large adsorbed molecule, far too high. The methods' agreement is therefore also counted without it."}], "members": [{"member": "0, (*Si)₂(*SiF)GeF, bond to *Si (a back bond)", "note": "No saddle was found. Its own record lists a doubt. A search for the etchant's first reaction there has a record of its own. Its path was found by leading the etchant in along one line, and a free one may react elsewhere first.", "r²SCAN+rVV10": 0.0}, {"member": "0, (*Si)₂(*SiF)GeF, bond to *SiF (a dimer bond)", "note": "Its own record lists a doubt. One of its states has partly filled levels, and so no true spin state. Its saddle comes after the etchant has bound, which it did with no barrier. Its path was found by leading the etchant in along one line, and a free one may react elsewhere first.", "r²SCAN+rVV10": 0.14, "HSE06-D3(BJ)": 0.17, "rev-vdW-DF2": 0.17, "RPBE": 0.16}, {"member": "1, (*Si)₂GeF₂, bond to *Si (a back bond)", "note": "The etchant first binds elsewhere (Ge44–F83), so the path starts from there. One of its states has partly filled levels, and so no true spin state."}, {"member": "2, (*Si)GeF₃, bond to *Si (a back bond)", "note": "No path was found. A search for the etchant's first reaction there has a record of its own. Earlier steps left its group in a pit, and the value includes the relief of any strain there."}]}, {"quantity": "the reaction energy, in eV", "methods_and_checks": [{"for": ["0, (*Si)₂(*SiF)GeF, bond to *Si (a back bond)", "0, (*Si)₂(*SiF)GeF, bond to *SiF (a dimer bond)"], "about": "Plane-wave PAW DFT on slabs in the DFT code, with no zero-point terms. A learned potential proposed the structures, r²SCAN+rVV10 converged them, and any other method is a single point on those. For five abstractions of H from silanes and germane by H or Br atoms in the gas, whose measured activation energies are 0.03 to 0.22 eV, r²SCAN+rVV10 and HSE06-D3(BJ) gave no barrier, and CCSD(T) on r²SCAN+rVV10's paths was 67% too low, so all missed our mark. The highest step of one atom's removal didn't predict the measured activation energies of eight whole etches of Si and SiO₂, and missed our mark. Three of those, all by halogens or their atoms, had a stage for which no path to a stable product was found, and the other five were off by 0.8 eV on average (about 80%). RPBE has no dispersion term, so can put a state that dispersion binds, as it does a large adsorbed molecule, far too high. The methods' agreement is therefore also counted without it. A value “on a cluster” is a hybrid's on the slab, corrected to the named method on a cluster that is cut from it, and so isn't independent of that hybrid's."}, {"for": ["1, (*Si)₂GeF₂, bond to *Si (a back bond)", "2, (*Si)GeF₃, bond to *Si (a back bond)"], "about": "Plane-wave PAW DFT on slabs in the DFT code, with no zero-point terms. A learned potential proposed the structures, r²SCAN+rVV10 converged them, and any other method is a single point on those. For five abstractions of H from silanes and germane by H or Br atoms in the gas, whose measured activation energies are 0.03 to 0.22 eV, r²SCAN+rVV10 and HSE06-D3(BJ) gave no barrier, and CCSD(T) on r²SCAN+rVV10's paths was 67% too low, so all missed our mark. The highest step of one atom's removal didn't predict the measured activation energies of eight whole etches of Si and SiO₂, and missed our mark. Three of those, all by halogens or their atoms, had a stage for which no path to a stable product was found, and the other five were off by 0.8 eV on average (about 80%). RPBE has no dispersion term, so can put a state that dispersion binds, as it does a large adsorbed molecule, far too high. The methods' agreement is therefore also counted without it."}], "members": [{"member": "0, (*Si)₂(*SiF)GeF, bond to *Si (a back bond)", "note": "Its own record lists a doubt. A search for the etchant's first reaction there has a record of its own.", "r²SCAN+rVV10": -2.96, "HSE06-D3(BJ)": -2.67, "rev-vdW-DF2": -3.11, "RPBE": -2.64, "ωB97M-V on a cluster": -2.73}, {"member": "0, (*Si)₂(*SiF)GeF, bond to *SiF (a dimer bond)", "note": "Its own record lists a doubt. One of its states has partly filled levels, and so no true spin state.", "r²SCAN+rVV10": -3.21, "HSE06-D3(BJ)": -2.98, "rev-vdW-DF2": -3.34, "RPBE": -2.8, "ωB97M-V on a cluster": -3.03}, {"member": "1, (*Si)₂GeF₂, bond to *Si (a back bond)", "note": "Its own record lists a doubt. One of its states has partly filled levels, and so no true spin state.", "r²SCAN+rVV10": -3.07, "HSE06-D3(BJ)": -2.83, "rev-vdW-DF2": -3.2, "RPBE": -2.83}, {"member": "2, (*Si)GeF₃, bond to *Si (a back bond)", "note": "Its own record lists a doubt. A search for the etchant's first reaction there has a record of its own. Earlier steps left its group in a pit, and the value includes the relief of any strain there.", "r²SCAN+rVV10": -2.74, "HSE06-D3(BJ)": -2.75, "rev-vdW-DF2": -3.05, "RPBE": -3.77}], "agreement": {"margin": 0.03, "all methods but RPBE and ωB97M-V on a cluster": {"on_each_member's_sign": {"agree": 4, "disagree": 0}, "on_each_pair's_order": {"agree": 5, "disagree": 1}}, "all methods": {"on_each_member's_sign": {"agree": 4, "disagree": 0}, "on_each_pair's_order": {"agree": 2, "disagree": 3, "too_close_to_tell": 1}}, "HSE06-D3(BJ) against r²SCAN+rVV10": {"on_each_member's_sign": {"agree": 4, "disagree": 0}, "on_each_pair's_order": {"agree": 5, "disagree": 1}, "mean_difference": 0.188, "mean_absolute_difference_as_percent_of_the_mean_size": 6.4, "mean_absolute_difference_in_changes_between_members_as_percent_of_their_mean_size": 59.9}, "rev-vdW-DF2 against r²SCAN+rVV10": {"on_each_member's_sign": {"agree": 4, "disagree": 0}, "on_each_pair's_order": {"agree": 6, "disagree": 0}, "mean_difference": -0.18, "mean_absolute_difference_as_percent_of_the_mean_size": 6.0, "mean_absolute_difference_in_changes_between_members_as_percent_of_their_mean_size": 36.8}, "RPBE against r²SCAN+rVV10": {"on_each_member's_sign": {"agree": 4, "disagree": 0}, "on_each_pair's_order": {"agree": 2, "disagree": 3, "too_close_to_tell": 1}, "mean_difference": -0.015, "mean_absolute_difference_as_percent_of_the_mean_size": 16.7, "mean_absolute_difference_in_changes_between_members_as_percent_of_their_mean_size": 289.5}, "ωB97M-V on a cluster against r²SCAN+rVV10": {"on_each_member's_sign": {"agree": 2, "disagree": 0}, "on_each_pair's_order": {"agree": 1, "disagree": 0}, "mean_difference": 0.205, "mean_absolute_difference_as_percent_of_the_mean_size": 6.6, "mean_absolute_difference_in_changes_between_members_as_percent_of_their_mean_size": 20.0}}}]}